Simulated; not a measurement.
{"formula": "Mg8In3Sn2", "space_group": "Cmmm", "property": "orbital make-up of the electronic states", "method": {"name": "r²SCAN, with Löwdin's projections of the states", "program": "our DFT code", "known_error": "In our tests on 61 crystals, our DFT code and VASP agreed within 0.05 eV on a centre and 1 point on a share nine times in ten, but another choice of orbitals often changes a share by 10 to 60% of itself, and typically moves a centre by 0.1 eV, or by 0.3 for an early metal's d and 0.7 for a metal's p."}, "notes": ["Our DFT code projects the states on free atoms' orbitals, made orthogonal by Löwdin's method, and our own script averages over energy, so counts and shares are approximate.", "A shell's centre is the mean energy of the middle 80% of its filled states, over all its element's atoms, and its marks are the means around their 10% and 90% points. Its count includes its share of the bonds, so a formally empty shell has one too.", "Energies are from the Fermi level, and states are counted down to −17 eV. A shell may have gaps between its marks, so its centre is a mean and needn't be a level. Weight in a distant band can pull a mark far out, and the centre too.", "Densities of states are of both spins, and are converged to about 5%, except beside narrow peaks and in dips. Those at the Fermi level are averaged over about 0.1 eV, so beside a steep edge they take in its tail.", "The rest of the states lies in shells that aren't named, such as most elements' outer s, or in no orbital, as between the atoms. Most metals' empty p shells aren't projected on, so their neighbours' counts and shares take in part of that weight.", "These states are calculated without spin–orbit coupling, which would split In 5p and Sn 5p."], "values": {"filled_shells": {"In 5s": {"electrons_per_atom": 1.6, "centre_eV": -5.48, "lower_mark_eV": -8.0, "upper_mark_eV": -1.4}, "In 5p": {"electrons_per_atom": 3.2, "centre_eV": -2.48, "lower_mark_eV": -5.9, "upper_mark_eV": -0.5}, "Sn 5s": {"electrons_per_atom": 1.7, "centre_eV": -7.74, "lower_mark_eV": -8.8, "upper_mark_eV": -3.7}, "Sn 5p": {"electrons_per_atom": 4.4, "centre_eV": -2.49, "lower_mark_eV": -4.4, "upper_mark_eV": -0.8}}, "states_at_the_fermi_level_per_eV_per_atom": 0.25, "mean_states_per_eV_per_atom_in_ranges_from_the_fermi_level": {"−1.5 to 0 eV": 0.37, "−0.3 to 0 eV": 0.29, "0 to 0.3 eV": 0.2, "0 to 1.5 eV": 0.31}, "shares_at_the_fermi_level_percent": {"In 5p": 51, "Sn 5p": 17, "In 5s": 11, "Sn 5s": 1, "the rest": 20}, "states_at_the_fermi_level_per_eV_per_atom_of_its_element": {"In 5s": 0.11, "In 5p": 0.55, "Sn 5s": 0.02, "Sn 5p": 0.27}}, "structure": {"cell": {"a": 9.685, "b": 14.138, "c": 4.77}, "sites": [["Mg", "4i", 0, 0.1199, 0], ["Mg", "4i", 0, 0.3642, 0], ["Mg", "8q", 0.2459, 0.1289, 0.5], ["In", "2c", 0.5, 0, 0.5], ["In", "4g", 0.2511, 0, 0], ["Sn", "4j", 0, 0.2456, 0.5]], "relaxed_in": "r²SCAN", "starting_structure": "a calculated one from the Alexandria database"}, "ground_state": {"method": "r²SCAN", "program": "our DFT code", "energy_above_hull_meV_per_atom": 64, "magnetic_order": "none"}, "notes_on_the_results": {"notes": ["Within 1.5 eV of the Fermi level the density of states, per eV and atom and averaged over about 0.1 eV, is highest (0.50) at the upper end of that range. Within 1.5 eV of the Fermi level it is lowest (0.18) at +0.10 eV."]}, "run_times": {"this_property": ["Our DFT code, r²SCAN single point with density of states (13 atoms, 200 k-points, 1,134-point k-mesh for the density of states): 34 s on 16 vCPUs (AMD EPYC)."]}}